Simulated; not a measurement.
{"title": "A matched pair for the selective deposition of Ru: RuO₄, with no inhibitor, on Ru(0001) and on SiOCH", "precursor": "RuO₄ [ruthenium tetroxide]", "co-reactant": "H₂ [hydrogen]", "series": ["Selective deposition: each precursor, with no inhibitor, on two surfaces. The first is bare Ru(0001), and the second is methylated amorphous SiO₂ (a model of SiOCH), with 2.8 Si–CH₃ and 1.4 OH per nm²", "Selective deposition: RuO₄ [ruthenium tetroxide], with no inhibitor, on two surfaces. The first is bare Ru(0001), and the second is each member in turn"], "method": "Plane-wave PAW DFT, on periodic slabs. Learned potentials quenched any glass and proposed the poses and paths, and r²SCAN+rVV10 refined the lowest, so it gives the structures, bond lengths and charges. The other functionals' energies are single points on those structures, with hybrids only where the slab has a gap. A lower pose or path may exist, and only a few sorts of first reaction were searched.", "known_errors": "Such calculations failed our test of whether they predict a measured selectivity. A kinetic rule, which we fixed beforehand, turned their energies into a call of growth on one surface, on the other, or with no selectivity. It was right for 22 of 50 published cases (44%), where always saying “no selectivity” is right for 25. Of the 25 selective cases it got 6 and had 3 backwards, and it called 9 of the other 25 selective. Where all the functionals agreed it was right for 19 of 38. On 24 further cases it got 11, as does that same guess. This tests the slabs, the energies and that rule together, and says nothing of any one energy's accuracy. The simpler comparisons of rates that are given here weren't tested themselves, and neither they nor the methods' agreement should be read as a forecast of whether or where a film grows. Each surface is one small, ideal patch, which is taken to stay as it is. A rate is that of the most reactive site that was found, however scarce, so a face with few such sites can seem as reactive as one with many. Steps, grain boundaries, dirt, later reactions, the precursor's decomposition in the gas and the growth of nuclei are left out, so a ratio of first steps' rates isn't a film's selectivity. This method's transition states missed our check against measurements: r²SCAN+rVV10 put 18 of 19, mostly of small molecules on silicon and metals, lower against the gas than experiments do, and was off by 0.38 eV on average (76% of their mean size, or 3.7 decades in a rate at 250 °C), and rev-vdW-DF2 by 0.30 eV (59%). A second check judged r²SCAN+rVV10's mean errors by pass marks that we fixed beforehand. Its measurements are mostly of small molecules, and its desorptions mostly of weakly bound ones, near 200 K. The 55 free-energy barriers to desorption from metals were 22% off, mostly too high, which passes, but is no better than guessing one value for all (rev-vdW-DF2 was 30% off, mostly too low, and misses). Without Au and Ag r²SCAN+rVV10's error is 32%, which would miss. The 31 on bare oxides and graphite were 18% off, which passes (rev-vdW-DF2 was 29% off, and misses). The 20 prefactors of desorption were 1.5 decades off, mostly too high, which only just passes, but is no better than guessing one value for all. The 16 free-energy barriers to a first reaction on metals were 26% off, mostly too low, which misses (rev-vdW-DF2 was 26% off, mostly too low, and misses). The 14 free-energy barriers to a layer's decomposition on metals were 51% off, mostly too high, which misses, and is no better than guessing one value for all (rev-vdW-DF2 was 50% off, and misses). The worst was four times too high, in a perfect layer that left its fragments no free site, and 3 more layers gave no value. The 10 chances that a precursor reacts at a collision were 4.2 decades off, too high in 8, which misses, and is no better than guessing one value for all (rev-vdW-DF2 was 4.0 decades off, too high in 8, and misses). About half of those references are our estimates from the dose that saturates a face, whereas the calculation is for its best site. The 12 chances that H₂ or CH₄ reacts at a collision with a metal were 1.6 decades off, too high in 12, which passes (rev-vdW-DF2 was 1.0 decades off, too high in 10, and passes). The 43 full layers' densities were 27% off, which misses. On metals the outcome was right for 42 of 43 molecules that react on heating, and 18 of 27 that leave whole, which misses. Another 5 of its slowest cases hadn't ended. No rate was checked for a precursor of Mo, Ru or Hf, on a native oxide, or for any precursor on a layer. The SiOCH slab may not be in its lowest form. ", "definitions": "Energies are electronic ones, in eV, with no zero-point term. A binding energy, a top and a reaction energy count from the surface and the molecule apart, and are negative where they lie lower. A reaction's top is its highest saddle, or what stands in for one, and its products may lie higher still. Its barrier is that top above the whole molecule's bound state, as it's given. No barrier was searched between that state and the gas or a path's start, so the desorption barrier is taken as the binding's size. A reaction's values are those of the site where its path was followed, and its product may lie lower at another. A table of the fastest reaction's rates takes each method's own fastest at each temperature. A star marks what is bound to the surface, and ·H a molecule or ligand that has taken up a hydrogen.", "rates": {"about": "Rates are by transition-state theory, from each named method's energies on r²SCAN+rVV10's structures, with a value for each temperature. The spread is the range of the methods' logarithms. rev-vdW-DF2 and optB88-vdW are close kin, so their agreement shows little. Gases are ideal, with their translation, rigid rotation, symmetry number and spin. Calculated vibrations are r²SCAN+rVV10's harmonic ones, of the whole molecule and of the surface's light atoms that it engages. A small imaginary one counts as real, and any under 50 cm⁻¹ is raised to that. Estimated vibrations come from a rule of ours, which turns a gas's rigid motions into soft vibrations and is fitted to calculated ones, so their prefactors are only typical ones. On 919 calculated states, most of them outside that fit, it misses the free energy's thermal part by 12% on average (about 13-fold in a rate at 280 °C), and by far more with bulky ligands, so it's shifted to match a like calculated state where there is one. Where H₂ meets a precursor's fragment, the estimate for a top or an added product is instead the median of the like calculated ones, which misses those by 7% on average. Every site is taken to cover 0.2 nm², to match the calculated one, to ignore its neighbours and to trap each molecule that strikes it while it's empty. Desorption follows from that by detailed balance. “At once” marks a constant over kT/h, about 10¹³ s⁻¹, where this theory fails and no spread is given. A reaction's rate is how fast an unreacted site is converted for good, if that were its only reaction. A product can fall back until its by-product leaves, or until a further step uses it up, which is assumed to take a second. Only the time that a site spends unreacted is counted, so a rate can exceed that step's. An H atom that splits off an arriving molecule on a metal is assumed not to return. The rate includes the wait for a molecule, so it can't exceed the collisions, and methods that all reach that limit may still differ on the barrier. Tunnelling, other conformers and a weakly bound molecule's free gliding are left out, so the spread isn't the whole error. These are single steps on an ideal face, and not rates of growth.", "celsius": [150, 250, 350], "pressures_Pa": {"precursor": 10, "co-reactant": 100}}, "surfaces": {"Ru(0001)": {"is": "bare Ru(0001)", "work_function_eV": {"r²SCAN+rVV10": 5.15}}, "SiOCH": {"is": "methylated amorphous SiO₂ (a model of SiOCH), with 2.8 Si–CH₃ and 1.4 OH per nm²", "note": "This is one patch of 1.5 nm² of one glass, whose sites differ from each other and from other patches'. It has strained small rings, and hollows about 5 Å deep. Its methyls are all on top, where a real low-k film also has them inside, and often pores.", "slab's_band_edges_from_the_vacuum_eV": {"r²SCAN+rVV10": {"highest_filled": -7.73, "lowest_empty": -1.43}, "HSE06-D3(BJ)": {"highest_filled": -8.57, "lowest_empty": -1.24}}}}, "precursor_on_the_clean_surfaces": {"Ru(0001)": {"cell": "1.01 nm², 64 atoms before the gas, 3×3 k-points and 540 eV", "doubts": ["Some of these results are doubtful; see the notes after them."], "whole_molecule": {"held_by": "9 bonds between its O and the face's Ru and 1 bond between its Ru and the face's Ru", "shortest_distances_Å": {"its O to the face's Ru": 2.13, "its Ru to the face's Ru": 2.78}, "its_most_stretched_bond": "Ru–O, by 17%", "bader_charge_of_the_bound_molecule_e": -1.9, "binding_energy_eV": {"r²SCAN+rVV10": -4.76, "rev-vdW-DF2": -4.09, "optB88-vdW": -4.15, "spread": "0.67 eV (14%)"}, "vibrations": "calculated", "desorption": {"log10_prefactor_per_second_at_250_C": 16.8, "log10_rate_constant_per_second": {"r²SCAN+rVV10": [-39.2, -28.5, -21.2], "rev-vdW-DF2": [-31.1, -21.9, -15.7], "optB88-vdW": [-31.9, -22.5, -16.2], "spread": [8.1, 6.6, 5.5]}}}, "fastest_reaction_by_r²SCAN+rVV10_at_250_C": {"equation": "RuO₄ → RuO₃* + O*", "doubts": ["Some of these results are doubtful; see the notes after them."], "sort": "scission of its Ru–O bond", "lengths_at_its_top_Å": {"Ru–O, parting": 2.31}, "bader_charge_of_the_gas's_atoms_at_its_end_e": -2.4, "barrier_eV": "Its top lies below the bound state that is given.", "top_eV": {"r²SCAN+rVV10": -5.26, "rev-vdW-DF2": -4.54, "optB88-vdW": -4.56, "spread": "0.72 eV (14%)"}, "reaction_energy_eV": {"r²SCAN+rVV10": -5.64, "rev-vdW-DF2": -4.83, "optB88-vdW": -4.86, "spread": "0.81 eV (14%)"}, "vibrations": "calculated", "notes_on_the_results": {"doubts": ["One of its bonds parts where no saddle was located, so its saddle is that of another stage.", "Its reaction energy is that of a lower form of the product, to which no way was calculated."]}}, "log10_rate_of_the_fastest_reaction_per_site_per_second": {"r²SCAN+rVV10": [4.3, 4.3, 4.2], "rev-vdW-DF2": [4.3, 4.3, 4.2], "optB88-vdW": [4.3, 4.3, 4.2], "spread": [0.0, 0.0, 0.0]}, "notes_on_the_results": {"doubts": ["The search for poses also met a reacted state (RuO₄ → RuO₂* + O* + O*) at about -6.7 eV in r²SCAN+rVV10, below the bound molecule and every product on the surface that is given. No path to it is given, so the molecule may be held more firmly than these values and rates suggest.", "One of its paths starts from a minimum at about -5.3 eV in r²SCAN+rVV10, which lies below the bound molecule but wasn't counted as whole. A molecule that settles there is held more firmly, and may face higher barriers, than is given."]}}, "SiOCH": {"cell": "1.45 nm², 109 atoms before the gas, 1×1 k-points and 540 eV", "doubts": ["Some of these results are doubtful; see the notes after them."], "whole_molecule": {"held_by": "1 hydrogen bond between its O and the face's H", "shortest_distances_Å": {"its O to the face's H": 2.04}, "bader_charge_of_the_bound_molecule_e": -0.03, "binding_energy_eV": {"r²SCAN+rVV10": -0.6, "rev-vdW-DF2": -0.48, "optB88-vdW": -0.69, "HSE06-D3(BJ)": -0.7, "ωB97M-V": -0.58, "spread": "0.22 eV (37%)"}, "vibrations": "calculated", "desorption": {"log10_prefactor_per_second_at_250_C": 15.4, "log10_rate_constant_per_second": {"r²SCAN+rVV10": [9.5, 10.7, 11.4], "rev-vdW-DF2": [11.0, 11.9, 12.5], "optB88-vdW": [8.5, 9.8, 10.7], "HSE06-D3(BJ)": [8.4, 9.8, 10.6], "ωB97M-V": [9.8, 10.9, 11.6], "spread": [2.6, 2.1, 1.9]}}}, "fastest_reaction_by_r²SCAN+rVV10_at_250_C": {"equation": "C–H* + RuO₄ → C–(RuO₄·H)*", "doubts": ["Some of these results are doubtful; see the notes after them."], "sort": "addition of the face's C–H to two of its oxo ligands", "lengths_at_its_top_Å": {"C–H, parting": 1.49, "H–O, forming": 1.12, "O–C, forming": 2.27}, "bader_charge_of_the_gas's_atoms_at_its_end_e": -1.21, "barrier_eV": {"r²SCAN+rVV10": 1.39, "rev-vdW-DF2": 1.3, "optB88-vdW": 1.37, "HSE06-D3(BJ)": 1.3, "ωB97M-V": 1.37, "spread": "0.09 eV (6%)"}, "top_eV": {"r²SCAN+rVV10": 0.78, "rev-vdW-DF2": 0.83, "optB88-vdW": 0.68, "HSE06-D3(BJ)": 0.6, "ωB97M-V": 0.79, "spread": "0.23 eV (29%)"}, "reaction_energy_eV": {"r²SCAN+rVV10": -1.36, "rev-vdW-DF2": -1.07, "optB88-vdW": -1.23, "HSE06-D3(BJ)": -2.16, "ωB97M-V": -2.54, "spread": "1.47 eV (108%)"}, "vibrations": "calculated", "log10_prefactor_per_second_at_250_C": 11.5, "notes_on_the_results": {"doubts": ["Its reaction energy is that of a lower form of the product, to which no way was calculated."]}}, "log10_rate_of_the_fastest_reaction_per_site_per_second": {"r²SCAN+rVV10": [-8.9, -7.2, -6.0], "rev-vdW-DF2": [-9.5, -7.7, -6.4], "optB88-vdW": [-7.7, -6.3, -5.2], "HSE06-D3(BJ)": [-6.7, -5.4, -4.5], "ωB97M-V": [-9.0, -7.3, -6.1], "spread": [2.8, 2.3, 1.9]}, "other_reactions": [{"equation": "O–H* + RuO₄ → O–RuO₃(OH)*", "r²SCAN+rVV10": {"top_eV": 0.74, "reaction_energy_eV": 0.54}, "notes_on_the_results": {"doubts": ["At 250 °C its product mostly falls back."]}}], "notes_on_the_results": {"doubts": ["The search for poses also met a reacted state at about -1.7 eV in r²SCAN+rVV10, below the bound molecule and every product on the surface that is given. No path to it is given, so the molecule may be held more firmly than these values and rates suggest."]}}}, "co_reactant_on_the_clean_surface": {"Ru(0001)": {"cell": "1.01 nm², 64 atoms before the gas, 3×3 k-points and 510 eV", "doubts": ["Some of these results are doubtful; see the notes after them."], "whole_molecule": {"held_by": "2 bonds between its H and the face's Ru", "shortest_distances_Å": {"its H to the face's Ru": 1.7}, "its_most_stretched_bond": "H–H, by 28%", "bader_charge_of_the_bound_molecule_e": -0.07, "binding_energy_eV": {"r²SCAN+rVV10": -0.68, "rev-vdW-DF2": -0.51, "optB88-vdW": -0.43, "spread": "0.25 eV (37%)"}, "vibrations": "calculated", "desorption": {"log10_prefactor_per_second_at_250_C": 14.7, "log10_rate_constant_per_second": {"r²SCAN+rVV10": [7.1, 8.5, 9.5], "rev-vdW-DF2": [9.1, 10.2, 10.9], "optB88-vdW": [10.1, 11.0, 11.6], "spread": [3.0, 2.5, 2.1]}}}, "fastest_reaction_by_r²SCAN+rVV10_at_250_C": {"equation": "H₂ → H* + H*", "doubts": ["Some of these results are doubtful; see the notes after them."], "sort": "scission of its H–H bond", "lengths_at_its_top_Å": {"H–H, parting": 1.17}, "bader_charge_of_the_gas's_atoms_at_its_end_e": -0.56, "barrier_eV": {"r²SCAN+rVV10": 0.02, "rev-vdW-DF2": 0.03, "optB88-vdW": 0.04, "spread": "0.02 eV"}, "top_eV": {"r²SCAN+rVV10": -0.66, "rev-vdW-DF2": -0.48, "optB88-vdW": -0.38, "spread": "0.28 eV (42%)"}, "reaction_energy_eV": {"r²SCAN+rVV10": -1.38, "rev-vdW-DF2": -1.17, "optB88-vdW": -1.04, "spread": "0.34 eV (25%)"}, "vibrations": "calculated", "notes_on_the_results": {"doubts": ["By r²SCAN+rVV10 at 250 °C its H could return within a second, so its rate holds only if that H is carried off."]}}, "log10_rate_of_the_fastest_reaction_per_site_per_second": {"r²SCAN+rVV10": [6.3, 6.2, 6.2], "rev-vdW-DF2": [6.3, 6.2, 6.2], "optB88-vdW": [6.3, 6.2, 6.2], "spread": [0.0, 0.0, 0.0]}, "notes_on_the_results": {"doubts": ["The bound molecule has a bond far longer than in the gas (H–H, by 28%), so it's only loosely called whole."]}}}, "co_reactant_on_what_the_precursor_leaves_at_250_C": {"SiOCH": {"the_fragment": "It's the product of C–H* + RuO₄ → C–(RuO₄·H)*. The fragment is taken as given. By r²SCAN+rVV10 at 250 °C and 10 Pa it forms at 10^-7.2 s⁻¹ for each site, and falls back at 10^-6.3 s⁻¹. ·H₂ marks a ligand that has taken up two hydrogens. μ-O is an oxo ligand that also binds the face. An atom that is called the face's may be the fragment's.", "cell": "1.45 nm², 114 atoms before the gas, 1×1 k-points and 540 eV", "doubts": ["Some of these results are doubtful; see the notes after them."], "whole_molecule": {"held_by": "no bond or hydrogen bond, going by distances", "shortest_distances_Å": {"its H to the face's Ru": 2.99}, "bader_charge_of_the_bound_molecule_e": 0.01, "binding_energy_eV": {"r²SCAN+rVV10": -0.08, "rev-vdW-DF2": -0.06, "optB88-vdW": -0.08, "HSE06-D3(BJ)": -0.09, "ωB97M-V": -0.08, "spread": "0.03 eV"}, "vibrations": "calculated", "desorption": {"log10_rate_constant_per_second": {"r²SCAN+rVV10": ["at once", "at once", "at once"], "rev-vdW-DF2": ["at once", "at once", "at once"], "optB88-vdW": ["at once", "at once", "at once"], "HSE06-D3(BJ)": ["at once", "at once", "at once"], "ωB97M-V": ["at once", "at once", "at once"]}}}, "fastest_reaction_by_r²SCAN+rVV10_at_250_C": {"equation": "RuO₂(OH)(μ-O)* + H₂ → RuHO(OH)₂(μ-O)*", "sort": "transfer of its hydrogen to the fragment's O", "lengths_at_its_top_Å": {"H–H, parting": 0.98, "H–O, forming": 1.37, "Ru–H, forming": 1.81}, "bader_charge_of_the_gas's_atoms_at_its_end_e": 0.49, "barrier_eV": {"r²SCAN+rVV10": 1.11, "rev-vdW-DF2": 1.13, "optB88-vdW": 1.21, "HSE06-D3(BJ)": 1.24, "ωB97M-V": 1.31, "spread": "0.20 eV (18%)"}, "top_eV": {"r²SCAN+rVV10": 1.03, "rev-vdW-DF2": 1.08, "optB88-vdW": 1.12, "HSE06-D3(BJ)": 1.15, "ωB97M-V": 1.23, "spread": "0.20 eV (19%)"}, "reaction_energy_eV": {"r²SCAN+rVV10": -0.86, "rev-vdW-DF2": -0.67, "optB88-vdW": -0.66, "HSE06-D3(BJ)": -1.02, "ωB97M-V": -1.11, "spread": "0.45 eV (52%)"}, "vibrations": "calculated", "log10_prefactor_per_second_at_250_C": 10.6}, "log10_rate_of_the_fastest_reaction_per_site_per_second": {"r²SCAN+rVV10": [-9.4, -6.9, -5.3], "rev-vdW-DF2": [-9.9, -7.3, -6.0], "optB88-vdW": [-10.5, -7.8, -6.2], "HSE06-D3(BJ)": [-10.8, -8.0, -6.2], "ωB97M-V": [-11.7, -8.8, -6.8], "spread": [2.3, 1.9, 1.5]}, "other_reactions": [{"equation": "RuO₂(OH)(μ-O)* + H₂ → (RuO₂(OH)(μ-O)·H₂)*, with its H–H bond parted", "doubts": ["Some of these results are doubtful; see the notes after them."], "r²SCAN+rVV10": {"top_eV": 1.22, "reaction_energy_eV": -1.77}, "notes_on_the_results": {"doubts": ["A stretch of its way has no located saddle, and a higher one may lie there.", "The total spin changes on its way, and that crossing wasn't calculated.", "Its reaction energy is that of a lower form of the product, to which no way was calculated."]}}, {"equation": "RuO₂(OH)(μ-O)* + H₂ → RuHO₂(μ-O)* + H₂O", "r²SCAN+rVV10": {"top_eV": 1.3, "reaction_energy_with_the_by_product_in_the_gas_eV": 0.03}}], "notes_on_the_results": {"doubts": ["D3's coefficients for Ru switch near these structures, by a step of about 0.08 eV for each such atom, so HSE06-D3(BJ)'s values are less sure."]}}}, "comparison": {"about": "These are calculated steps on ideal slabs, and no forecast of whether or where a film grows, even where the methods agree. A rule that we built on such steps called 22 of 50 published cases of selective deposition rightly (44%), where always saying “no selectivity” gets 25. What follows comes from the same states as the rates above. The precursor's uptake is how often an empty site gains it for at least a second. Where the bound molecule stays that long, every collision is assumed to count, less any that a calculated saddle before that state turns back. Otherwise it's the collisions times the chance of its likeliest reaction that leaves its central atom there. It has a range where a product can fall back or carry that atom off, or where the whole molecule, if it ignored its neighbours, would fill most sites but leaves within a second, as the further step that uses that state up takes a second or no time. Where r²SCAN+rVV10 has a by-product leave within that second, its calculated exit is the further step, and gives no range.", "log10_of_the_precursor's_uptake_on_Ru(0001)_over_that_on_SiOCH": {"r²SCAN+rVV10": [13.2, 11.5, 10.2], "rev-vdW-DF2": [13.8, 11.9, 10.6], "optB88-vdW": [12.0, 10.5, 9.5], "spread": [1.8, 1.4, 1.1]}, "at_250_C": "By r²SCAN+rVV10, on Ru(0001) the precursor binds by 4.8 eV and stays, and is assumed to be taken up at every collision, which is an upper limit, as any barrier on its way in is left out. On SiOCH the precursor is taken up by reacting (C–H* + RuO₄ → C–(RuO₄·H)*), at about 10^-7 s⁻¹. On SiOCH a reaction whose path wasn't found could be faster. Its calculated uptake is at least tenfold faster on Ru(0001) by all 3 methods."}}